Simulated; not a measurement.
{"formula": "Ca2Mn2C2N", "space_group": "C2/m", "property": "magnetic ground state among collinear orders", "method": {"name": "r²SCAN", "program": "dft", "known_error": "On metals of V to Ni other than oxides and halides in our tests, it told rightly whether a magnet has a net moment or is an antiferromagnet in 82 of 96, made strong magnets' net moments 14% too large on average, and gave moments to 13 of 22 that have no magnetic order. Its competing phases and elements may have used any of our builds. Put on one zero, their energies agreed within 0.13 meV per atom in nine of ten, but about one magnetic run in fifty ended in another state."}, "notes": ["The moments are spins alone, and a site's is that within a sphere whose radius is about 0.4 of its atom's shortest bond.", "Plain r²SCAN's moments in the antiferromagnetic metals that we tested were about right where the measured ones are large, but 1 to 2 μB too high where those are about 2 μB or less. Plain r²SCAN also gives moments, small or large, to many metals that have no magnetic order."], "caution": "Some of these results are doubtful; see the notes after them.", "structure": {"cell": {"a": 10.222, "b": 3.439, "c": 5.63, "beta": 106.9}, "sites": [["Ca", "4i", 0.4009, 0, 0.696], ["Mn", "4i", 0.1573, 0, 0.9047], ["C", "4i", 0.3091, 0, 0.2175], ["N", "2a", 0, 0, 0]], "relaxed_in": "r²SCAN", "starting_structure": "a calculated one, made by putting other elements into a structure from the Materials Project or the Crystallography Open Database and relaxing it with the learned potential PET-OMat"}, "values": {"magnetic_order": "antiferromagnetic", "kind_of_order_is_decided_in_this_method": true, "net_moment_μB_per_formula_unit": 0.0, "site_moments_μB": {"Mn": [1.79, -1.79], "C": [0.19, -0.19]}, "list_of_orders": [{"order": "the ground state's order (spins opposed in none of the Mn–Mn pairs at 2.55 Å, all at 3.67 Å and all at 4.75 Å)", "energy_meV_per_magnetic_atom": -173}, {"order": "spins opposed in none of the Mn–Mn pairs at 2.55 Å, all at 3.67 Å and none at 4.75 Å", "energy_meV_per_magnetic_atom": -167}, {"order": "spins opposed in all of the Mn–Mn pairs at 2.55 Å, all at 3.67 Å and all at 4.75 Å", "energy_meV_per_magnetic_atom": -85}, {"order": "spins opposed in half of the Mn–Mn pairs at 2.55 Å, all at 3.67 Å and none at 4.75 Å", "energy_meV_per_magnetic_atom": -15.3}, {"order": "parallel spins", "energy_meV_per_magnetic_atom": 0}]}, "ground_state": {"method": "r²SCAN", "program": "dft", "energy_above_hull_meV_per_atom": 68}, "notes_on_the_results": {"notes": ["By their coarse meshes of k-points, the list's energies can be several meV off.", "Spins are parallel out to 3.44 Å, and opposed in all of the Mn–Mn pairs at 3.67 Å and in all at 4.75 Å. The spins form alternating (1 0 −1) layers, 2.7 Å apart. The pairs that N bridges at over 140° are Mn–N–Mn at 3.67 Å (180°), all opposed.", "This is the lowest state found from 24 collinear starts. The list's distances and energies, per Mn, are from rougher runs with fewer k-points, on one structure close to the final one. With the two compared states relaxed and with the full k-points, this state lies 148 meV per Mn below parallel spins. The list leaves out further states, from +6.1 up."]}}